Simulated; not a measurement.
{"formula": "Y5In2Bi2", "space_group": "Cmce", "property": "dilute substitutional solute", "of": {"solute": "Zr"}, "method": {"name": "r²SCAN+rVV10 supercell, relaxed in a fixed cell and corrected for its strain", "program": "dft", "known_error": "In pure non-magnetic metals, plain r²SCAN missed 22 measured heats of solution by 0.13 eV on average and up to 0.5, 32 changes of volume by 0.6 Å³ and up to 3.8, with transition metals' the worst, and 18 bindings with a vacancy by 0.07 eV and up to 0.2, and all three heats at saturation were 0.3 to 0.7 eV too high; no compound was checked; no magnet was checked in this functional."}, "notes": ["One atom of Zr took the place of one of Y or In or Bi in a ferromagnetic supercell of 54 atoms that repeats every 11.6 Å, and the atoms were relaxed in the fixed cell. Each of four unlike sites was calculated.", "An element's sites are numbered in the order in which the structure lists them.", "The values leave out spin–orbit coupling."], "caution": "Some of these results are doubtful; see the notes after them.", "structure": {"cell": {"a": 15.693, "b": 8.171, "c": 8.174}, "sites": [["Y", "4a", 0, 0, 0], ["Y", "16g", 0.1327, 0.1689, 0.333], ["In", "8f", 0, 0.1289, 0.6284], ["Bi", "8d", 0.2053, 0, 0]], "relaxed_in": "r²SCAN+rVV10", "starting_structure": "a calculated one from the Alexandria database"}, "values": {"replaces": "Y", "site": ["Y", "4a", 0, 0, 0], "heat_of_solution_from_its_element_eV": 0.02, "chemical_potential_of_the_replaced_atom_for_that_heat_from_its_element_eV": -0.63, "heat_of_solution_at_saturation_eV": 0.26, "change_of_volume_Å3_per_solute_atom": -10.3, "solute_moment_μB": 1.0}, "ground_state": {"method": "r²SCAN+rVV10", "program": "dft", "energy_above_hull_meV_per_atom": 0, "magnetic_order": "ferromagnetic", "kind_of_order_is_decided_in_this_method": false}, "notes_on_the_results": {"notes": ["Its heat of solution on Y1 is 0.02 eV, counted from ω-Zr (space group P6/mmm, lower in r²SCAN+rVV10 than its usual form). That is for the growth of the host that favours the solute most, with a chemical potential, counted from the element at 0 K, of −0.63 eV for Y, in equilibrium with solid YBi from the Materials Project and solid Y₃In₅ from the Materials Project. The heat would be 0.51 eV on Y2, 1.67 eV on In and 2.34 eV on Bi, in the growth that favours each. So those differences needn't be site preferences. The Zr prefers the site of Y1 to that of In by 2.33 eV where the host is grown poorest in Y, the site of Y1 to that of In by 1.21 eV where it is poorest in In, and the site of Y1 to that of In by 1.30 eV where it is poorest in Bi. At saturation the heat on Y1 is 0.26 eV, with chemical potentials, counted from the elements at 0 K, of −0.18 eV for Zr and −0.57 eV for Y, in equilibrium with solid YBi from the Materials Project, solid ZrIn from the Materials Project and solid Zr₅In₃ (structure by analogy). That heat depends on how stable solid Zr₅In₃ really is, for which only a predicted structure was used. The higher the heat at saturation, the less dissolves.", "With the Zr on Y1, relaxing moves the nearest atoms: 4 In by 0.03 Å inwards; 2 Bi by 0.03 Å inwards; 8 Y by 0.05 Å inwards on average. The Zr stays on the site, and as nearest neighbours has 4 In at 3.18 Å, 2 Bi at 3.20 Å and 8 Y at 3.63 Å. By the cell's stress and the host's bulk modulus, each atom of Zr would shrink the crystal by 10.3 Å³, or 35% of a mean atom's volume. The Zr has a moment of 0.97 μB, along the host's. It changes the crystal's net moment by +1.37 μB.", "On Y2 the Zr would change the volume by −10.1 Å³, has a moment of 0.76 μB along the host's, and has 3 In at 3.07 to 3.13 Å, 3 Bi at 3.20 Å and 2 Y at 3.54 to 3.62 Å. On In it would change the volume by +3.2 Å³, has a moment of 0.74 μB along the host's, and has 1 In at 2.93 Å and 8 Y at 3.17 to 3.20 Å. On Bi it would change the volume by −1.4 Å³, ends 1.04 Å off the site, has a moment of 1.14 μB along the host's, and has 5 Y at 2.98 to 3.54 Å and 2 Bi at 3.38 to 3.49 Å.", "No site between the atoms was calculated. Each cell was relaxed again after the Zr had been pushed 0.3 Å off its place, so that no symmetry could hold it. That lowered the cell's energy by 0.26 eV for the lone Zr on Bi, and the results above are for that form. A lower form may still have been missed. Zero-point motion and the entropy of vibrations are left out.", "The real host may have no moments, and any that they induce on the solute would then be false too.", "The remaining notes are on the crystal's structure and ground state.", "The magnetic order is undecided, since a rougher run with opposed spins, which are slight within the atomic spheres, ended near or below parallel spins and wasn't followed up. DFT often gives a metal weak moments that the real one lacks, so this one's may not be real."]}, "run_times": {"this_property": ["Choice of a supercell: 2 s on 16 vCPUs (AMD EPYC).", "r²SCAN+rVV10 single point, 16 runs (spin-polarised): from 83 s (54 atoms, 12 k-points) to 17 min (54 atoms, 96 k-points) on 16 vCPUs, summing to 71 min.", "r²SCAN+rVV10 single point, 2 runs (54 atoms, 96 k-points, spin-polarised): 14 to 18 min each on 32 vCPUs (Intel Xeon).", "r²SCAN+rVV10 relaxation in a fixed cell, 13 runs (54 atoms, 12 k-points, spin-polarised): from 1.8 min (6 steps) to 13 min (15 steps) on 16 vCPUs, summing to 66 min.", "Together these used 53 vCPU-hours.", "Its runs, timed or not, include those on the perfect crystal, but not any shared ones behind its elements' energies and its competing phases."]}}